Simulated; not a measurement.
{"formula": "SrV4S7", "space_group": "P2_1/c", "property": "band gap", "method": {"name": "HSE06, without phonons or spin–orbit coupling", "program": "dft", "known_error": "In our tests on 44 magnetic insulators of 3d metals, HSE06 missed the measured gap, mostly an edge of absorption, by 0.7 eV on average, and was usually too wide."}, "notes": ["Whether the gap is direct is judged in the zone of the magnetic cell, which is twice as large as the crystal's primitive cell and folds its bands.", "HSE06 can open a false gap in a magnetic chalcogenide, pnictide or intermetallic compound of V, Cr, Fe, Co or Ni that is really a metal, or make a real gap far too wide: in one of our tests three times the measured one.", "The remaining notes are on the crystal's structure and ground state.", "Without a U, r²SCAN can turn an insulating sulfide or selenide with moments into a metal, as r²SCAN did GaV₄S₈ in our tests, though most such metals had no gap in HSE06 either.", "r²SCAN can give a metal moments that are too large, or that the real one lacks, and can choose the wrong order.", "r²SCAN's large moments on V made several metals' volumes over 5% too large in our tests."], "caution": "Some of these results are doubtful; see the notes after them.", "values": {"band_gap_eV": 0.99, "gap_type": "direct", "least_direct_gap_eV": 0.99}, "structure": {"cell": {"a": 6.765, "b": 22.652, "c": 5.943, "beta": 90.35}, "sites": [["Sr", "4e", 0.1256, 0.17, 0.4401], ["V", "4e", 0.1341, 0.5001, 0.293], ["V", "4e", 0.3644, 0.7471, 0.3887], ["V", "4e", 0.3644, 0.626, 0.7719], ["V", "4e", 0.3815, 0.0039, 0.2309], ["S", "4e", 0.1236, 0.066, 0.0867], ["S", "4e", 0.1242, 0.7014, 0.6455], ["S", "4e", 0.1247, 0.5541, 0.9193], ["S", "4e", 0.3617, 0.6702, 0.1294], ["S", "4e", 0.3737, 0.566, 0.4353], ["S", "4e", 0.3752, 0.0598, 0.5875], ["S", "4e", 0.3972, 0.2021, 0.8501]], "relaxed_in": "r²SCAN", "starting_structure": "a calculated one from the Open Quantum Materials Database"}, "ground_state": {"method": "r²SCAN", "program": "dft", "energy_above_hull_meV_per_atom": 37, "band_gap_eV": 0.0, "magnetic_order": "antiferromagnetic"}, "notes_on_the_results": {"notes": ["HSE06's state is the lower of two that were found with the d or f orbitals filled differently, by 6 meV per atom.", "The structure was relaxed as a metal's, since r²SCAN leaves it no gap.", "The remaining notes are on the crystal's structure and ground state.", "Against the structure on which the magnetic orders were first compared, the lowest one's relaxation strains the crystal by up to 1.5% and shifts atoms by up to 0.11 Å."]}, "run_times": {"this_property": ["HSE06 single point with band energies, 2 runs (96 atoms, 4 k-points, bands at 3 k-points, spin-polarised): 10 to 18 min each on 32 vCPUs (Intel Xeon).", "PBEsol+U single point, 5 runs (96 atoms, 3 k-points, spin-polarised): 96 s to 28 min each on 16 vCPUs (Intel Xeon), summing to 36 min.", "PBEsol+U search for the lowest filling of the orbitals (96 atoms, 3 k-points, spin-polarised, light settings): 67 min on 16 vCPUs (Intel Xeon).", "PBEsol+U single point (96 atoms, 3 k-points, spin-polarised): 77 s on 16 vCPUs (Intel Xeon).", "Together these used 43 vCPU-hours."]}}